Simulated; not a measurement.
{"formula": "CaZn3O4", "space_group": "Cm", "property": "point defect", "of": {"defect": "Zn on Ca's site"}, "method": {"name": "HSE06 supercell at one k-point, with the atoms held where r²SCAN left them after a search in PBEsol, and corrected for its size", "program": "VASP 6.6.1, with our DFT code for the band gap and the permittivities, and pydefect 0.10.1 for the correction"}, "notes": ["Charges from +2 to −2 were calculated, in a supercell of 72 atoms whose images lie 10.1 Å apart. There, at one mean-value k-point, away from Γ, VASP relaxed 17 defect structures with PBEsol, and then, with r²SCAN, the best at each charge that the defect held. A relaxation stops, often at its first step in the second functional, once it is predicted to gain under 4 meV more in the first or 8 meV in the second, and that gain is counted. One that runs out of steps may have up to 50 meV left. The size correction (after Kumagai and Oba) uses a static permittivity of 8.8 to 9.5 by axis.", "An electron that might trap itself beside it wasn't sought.", "The remaining notes are on the crystal's structure and ground state.", "The gap of an oxide of Zn, Cd, In or tetravalent Sn in r²SCAN is often half the real one."], "caution": "Some of these results are doubtful; see the notes after them.", "values": {"stable_charges": null, "transition_levels": null}, "structure": {"cell": {"a": 12.103, "b": 3.374, "c": 5.784, "beta": 117.89}, "sites": [["Ca", "2a", 0, 0, 0], ["Zn", "2a", 0.2402, 0, 0.8913], ["Zn", "2a", 0.5006, 0, 0.4877], ["Zn", "2a", 0.7557, 0, 0.4133], ["O", "2a", 0.0552, 0, 0.6887], ["O", "2a", 0.3087, 0, 0.2922], ["O", "2a", 0.5742, 0, 0.2545], ["O", "2a", 0.7935, 0, 0.7895]], "relaxed_in": "r²SCAN", "starting_structure": "a calculated one from the Alexandria database"}, "ground_state": {"method": "r²SCAN", "program": "our DFT code", "energy_above_hull_meV_per_atom": 100, "magnetic_order": "none"}, "notes_on_the_results": {"notes": ["VASP then ran HSE06 on two of the defect's structures and on the perfect cell, with the atoms held. Those are the states that were stable in r²SCAN or might become so, and the hybrid hasn't tested any other charge. The valence-band top is the perfect cell's highest level, moved by r²SCAN's step from its k-point to the true top, and the gap of 3.0 eV is HSE06's by our DFT code.", "Its levels in HSE06 aren't settled, since the study in r²SCAN, with self-interaction taken out, traps a hole on it, and the hybrid binds it less than that study does, and by under 0.6 eV if at all, on a structure from that study.", "Counting from the valence-band top, the study from r²SCAN's energies, in the same gap, has (+1/0) at 0.34 eV. That study's energy at a charge of +1 isn't plain r²SCAN's, whose self-interaction tends to spread a carrier. The trapped hole's energy is taken from its orbital, as calculated in the same structure without that carrier. Not all of that study's levels are settled.", "These further numbers aren't settled. By HSE06's own states, at +1 and 0, (+1/0) lies 0.08 eV inside the valence band, and the charge is 0 throughout the gap.", "The remaining notes are on the crystal's structure and ground state.", "Learned potentials relaxed some other structures of this formula and put them higher, and DFT didn't calculate them, so one may still be lower."], "on_the_method": {"known_error": "This sort of defect wasn't checked systematically, but donors' levels deeper than 0.1 eV were 0.3 eV from measured ones on average, and anion vacancies' 0.5 eV."}}, "run_times": {"this_property": ["Our DFT code, r²SCAN single point (8 atoms, 96 k-points): 8 s on 4 vCPUs (AMD EPYC).", "Our DFT code, HSE06 single point with band energies (8 atoms, 108 k-points, bands at 1 k-point): 39 s on 16 vCPUs (AMD EPYC).", "Our DFT code, r²SCAN single point with band energies (8 atoms, 225 k-points, bands at 4 k-points): 11 s on 4 vCPUs (AMD EPYC).", "Our DFT code, r²SCAN DFPT Γ-point phonons, permittivity and Born charges with their ground state (8 atoms, 135 k-points, further k-points of its own for the field's response): 37 s on 16 vCPUs (AMD EPYC).", "pydefect, finite-size charge corrections, 21 runs: 2 to 4 s each on 4 vCPUs (Intel Xeon), summing to 48 s.", "Its runs, timed or not, include those on the perfect crystal, and the semilocal search for the defect's structures."]}}